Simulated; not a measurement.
{"molecule": "MoCp2F2", "what": "How bis(cyclopentadienyl)difluoromolybdenum ionises, takes up an electron and breaks into ions, in the gas", "formula": "C10H10F2Mo", "ligands": {"Cp": "cyclopentadienyl"}, "about": "Each species is calculated as one molecule in vacuum, in its lowest form found. Molecules are chosen to fill series, and some have never been made.", "series": ["The ions of MoF2X2, in the gas", "The ions of MoCp2X2, in the gas", "The ions of MoCpₙF2, in the gas", "The ions of MoCp2Fₙ, in the gas", "Ions by the loss of X from MoF2X2, in the gas", "Ions by the loss of Cp from MoCp2X2, in the gas", "Ions by the loss of Cp from MoCp2Fₙ, in the gas", "Ions by the loss of F from MoF2X2, in the gas", "Ions by the loss of X from MoCp2X2, in the gas", "Ions by the loss of F from MoCpₙF2, in the gas"], "method": {"program": "PySCF 2.15.1, with density fitting. Our own code converges most of its orbitals, by direct minimisation, moves the atoms, and does some of its sums in a faster order.", "structures": "Relaxed in ωB97X-D3(BJ) and def2-TZVP (def2-SVP on C and H past 12 atoms), with core potentials beyond Kr, and with diffuse s and p functions for an anion. Differences of its forces gave the harmonic vibrations. Hirshfeld's charges and spins rest on spherical, spin-restricted Hartree–Fock atoms in their ground configurations, with fractional fillings.", "search": "A neutral's shapes, conformers and spins were searched with the learned potential OrbMol-v2, and then with DFT. Each ion was relaxed in its likely spins, first in def2-SVP, from the neutral's structure, from forms that the potential proposed and, with up to 8 atoms, from stretched and bent ones. It's the lowest form that any start reached, even if its bonds changed. Other isomers weren't searched for, and may lie lower.", "energies": "Differences of single points on those structures, with all electrons and scalar relativity (X2C), in x2c-TZVPPall with diffuse s, p and d functions (on H, x2c-TZVPall with a diffuse s). Each electronic state is the lowest found in ωB97X-D3(BJ), and the other methods start from it. Open shells are unrestricted, and so is a singlet where that was found to lower it. The main method is ωB97M-V, whose VV10 term is added after convergence, and B2GP-PLYP is a double hybrid. Each species has the spin that is lowest in ωB97M-V, unless all three other functionals put another lower. PBE0, and r²SCAN more so, tend to spread a hole or an extra electron too widely, which makes such ions too stable. An anion counts only if it holds its electron, in ωB97M-V and at its own structure, since the energy of one that doesn't depends on the basis.", "shared_terms": "Every method's value includes the same spin–orbit shift, from two-component X2C with Boettger's screening, in a split-valence basis, with 30% exact and 70% non-collinear Slater exchange, whose spin part is scaled where a transition metal's spin would otherwise change. In tests that scaling itself lowered a state by up to 0.14 eV (2% of an ionisation energy), and which states had it isn't recorded. The shift can also miss much of a degenerate level's lowering, which matters most in small radicals of heavy metals. Adiabatic values and thresholds are for 0 K, with the same unscaled zero-point energies. Vertical ones have none. An affinity is positive where the anion lies below the neutral.", "neutrals_whose_search_was_refined_in_PBE0-D3(BJ)_in_dft": ["Cp"]}, "checks_against_measurements": ["On 24 measured vertical ionisation energies of transition metals' compounds (d⁰ and d¹⁰ halides and oxides, metallocenes and two carbonyls), ωB97M-V is off by a mean of 0.22 eV (2.3%), which passes the limit of 5% that was set beforehand, as do its trends. It had no case like this one, so this counts as unchecked.", "On 23 measured adiabatic ionisation energies of transition metals' compounds (small oxides, carbonyls, Cp compounds and three monofluorides), ωB97M-V is off by a mean of 0.22 eV (2.9%), which passes the limit of 5% that was set beforehand, as do its trends. It had no case like this one, so this counts as unchecked.", "On 36 measured adiabatic electron affinities of transition metals' compounds (mostly oxides and carbonyls, with only two halides), ωB97M-V is off by a mean of 0.20 eV (9.8%), which passes the limit of 12% that was set beforehand, as do its trends. It had no case like this one, so this counts as unchecked.", "On 14 measured vertical detachment energies (two thirds of them of metal halides' closed-shell anions), ωB97M-V is off by a mean of 0.13 eV (2.7%), but that is too few to judge. It gave no value for 1 more. Its mean signed error is -2.0%, and its largest is 0.22 eV. Its differences between related molecules are 17% off, and 5 of the 5 that are clearly not zero have the right sign. The other methods' mean errors are PBE0-D3(BJ) 11.1% on 14, r²SCAN-D4 15.0% on 14, B2GP-PLYP-D3(BJ) 5.4% on 14, CCSD(T) 1.2% on 14.", "On 16 measured thresholds of dissociative ionisation (of halomethanes, three hydrides and three carbonyls), ωB97M-V is off by a mean of 0.25 eV (2.1%), which passes the limit of 3% that was set beforehand, as do its trends. It had no case like this one, so this counts as unchecked.", "Vertical affinities and the other thresholds have no check of their own."], "check_of_the_search": "120 of these molecules, of up to 25 atoms, were drawn at random and calculated again from other starts, with twice the search. Of 63 main-group ones, 59 kept their ionisation energies and adiabatic affinity within 0.05 eV (about 0.5% of an ionisation energy), and in 1 a value changed by over 0.2 eV or only one search found the ion. Of 57 with a transition metal, 54 kept their ionisation energies and adiabatic affinity within 0.05 eV (about 0.5% of an ionisation energy), and in none a value changed by over 0.2 eV or only one search found the ion.", "check_in_a_second_code": "Psi4 1.11 repeated ωB97M-V's single points for 56 small molecules drawn at random, from its own first guess and with no search for the electronic state. Of 99 adiabatic ionisation energies and affinities, 88 agree within 0.02 eV (about 0.2% of an ionisation energy, or 1% of an affinity), and 9 differ by over 0.1 eV. In 8 of those Psi4's total energies are the higher, as they would be if it stopped in a higher state. The median difference is 0.3 meV. ", "doubts": ["Some of these results are doubtful; see the notes after them."], "ionisation": {"vertical_ionisation_energy": {"eV": {"ωB97M-V": 6.71, "PBE0-D3(BJ)": 6.58, "r²SCAN-D4": 6.5, "B2GP-PLYP-D3(BJ)": 6.6}, "agreement": "They agree on its sign, and span 0.21 eV (3% of ωB97M-V's).", "of_which_eV": {"spin–orbit": 0.0}}, "adiabatic_ionisation_energy": {"eV": {"ωB97M-V": 6.38, "PBE0-D3(BJ)": 6.25, "r²SCAN-D4": 6.17, "B2GP-PLYP-D3(BJ)": 6.29}, "agreement": "They agree on its sign, and span 0.21 eV (3% of ωB97M-V's).", "of_which_eV": {"zero-point": 0.02, "spin–orbit": 0.0}}, "the_ion's_relaxation_from_the_neutral's_structure_in_ωB97M-V_eV": -0.35, "the_orbital_that_is_emptied_in_ωB97M-V": {"percent_on": {"Mo 4d": 68, "C 2p": 16, "F 2p": 12}, "rms_radius_Å": 1.6, "without_that_electron_it_is_a": "doublet"}}, "attachment": {"adiabatic_electron_affinity": {"the_ion_is": "rearranged", "eV": {"ωB97M-V": 1.14, "PBE0-D3(BJ)": 1.14, "r²SCAN-D4": 1.1, "B2GP-PLYP-D3(BJ)": 0.79}, "agreement": "They agree on its sign, and span 0.35 eV (31% of ωB97M-V's).", "of_which_eV": {"zero-point": 0.18, "spin–orbit": 0.0}}, "anion's_vertical_detachment_energy": {"the_ion_is": "rearranged", "eV": {"ωB97M-V": 2.7, "PBE0-D3(BJ)": 2.55, "r²SCAN-D4": 2.35, "B2GP-PLYP-D3(BJ)": 2.5}, "agreement": "They agree on its sign, and span 0.35 eV (13% of ωB97M-V's).", "of_which_eV": {"spin–orbit": -0.02}}, "the_extra_electron's_orbital_in_the_relaxed_anion_in_ωB97M-V": {"percent_on": {"Mo 4d": 63, "C 2p": 22, "F 2p": 12}, "rms_radius_Å": 1.8, "without_that_electron_it_is_a": "triplet"}, "notes": ["At the neutral's structure, MoCp2F2⁻ isn't bound in these calculations, so no vertical affinity is given.", "MoCp2F2⁻ has 2 stretched or broken Mo–C bonds (3.79, 3.80 Å).", "A spectrum is unlikely to show the adiabatic value, since that form is so unlike the neutral, and a barrier may lie between them.", "In the search's def2-SVP, the lowest form with the neutral's bonds is a doublet 0.2 eV higher, which may not be a minimum.", "With its dipole of 5.4 D in ωB97M-V, the neutral may hold an electron very weakly at its own structure, farther out than these bases reach."]}, "breaking": {"a_threshold_is": "The least energy that an electron has to bring, for two parts at rest in their lowest forms. An ion can appear later than that, since no barrier or rate of breaking is calculated, and attachment happens only at the molecule's resonances, which aren't calculated either. A negative threshold means that the step gives out energy. To break a bond into neutrals or an ion pair, an electron usually has to excite the molecule first, which can take several eV more than the energy given. Only the breaks that are listed were calculated, and another, such as one within a ligand or the loss of H2 or HX, may need less.", "breaks": [{"parts": [{"species": "MoCpF2", "name": "(cyclopentadienyl)difluoromolybdenum", "spins": {"MoCpF2": "quartet", "MoCpF2⁺": "triplet", "MoCpF2⁻": "triplet"}, "in_ωB97M-V_eV": {"adiabatic ionisation energy": 7.09, "adiabatic electron affinity": 1.33}}, {"species": "Cp", "name": "cyclopentadienyl radical", "spins": {"Cp": "doublet", "Cp⁺": "triplet", "Cp⁻": "singlet"}, "in_ωB97M-V_eV": {"adiabatic ionisation energy": 8.32, "adiabatic electron affinity": 1.78}}], "thresholds": [{"bond dissociation energy at 0 K": "MoCp2F2 → MoCpF2 + Cp", "eV": {"ωB97M-V": 2.49, "PBE0-D3(BJ)": 2.39, "r²SCAN-D4": 2.45, "B2GP-PLYP-D3(BJ)": 2.92}, "agreement": "They agree on its sign, and span 0.53 eV (21% of ωB97M-V's).", "of_which_eV": {"zero-point": -0.21, "spin–orbit": 0.0}}, {"dissociative ionisation": "e⁻ + MoCp2F2 → MoCpF2⁺ + Cp + 2 e⁻", "eV": {"ωB97M-V": 9.58, "PBE0-D3(BJ)": 9.44, "r²SCAN-D4": 9.38, "B2GP-PLYP-D3(BJ)": 9.94}, "agreement": "They agree on its sign, and span 0.56 eV (6% of ωB97M-V's).", "of_which_eV": {"zero-point": -0.23, "spin–orbit": 0.0}, "dissociation_energy_of_MoCp2F2⁺_into_these_in_ωB97M-V_eV": 3.2}, {"dissociative ionisation": "e⁻ + MoCp2F2 → MoCpF2 + Cp⁺ + 2 e⁻", "eV": {"ωB97M-V": 10.81, "PBE0-D3(BJ)": 10.63, "r²SCAN-D4": 10.65, "B2GP-PLYP-D3(BJ)": 11.11}, "agreement": "They agree on its sign, and span 0.48 eV (4% of ωB97M-V's).", "of_which_eV": {"zero-point": -0.13, "spin–orbit": 0.0}, "dissociation_energy_of_MoCp2F2⁺_into_these_in_ωB97M-V_eV": 4.43}, {"dissociative attachment": "e⁻ + MoCp2F2 → MoCpF2⁻ + Cp", "eV": {"ωB97M-V": 1.16, "PBE0-D3(BJ)": 1.19, "r²SCAN-D4": 1.23, "B2GP-PLYP-D3(BJ)": 1.58}, "agreement": "They agree on its sign, and span 0.42 eV (36% of ωB97M-V's).", "of_which_eV": {"zero-point": -0.33, "spin–orbit": 0.0}, "dissociation_energy_of_MoCp2F2⁻_into_these_in_ωB97M-V_eV": 2.31}, {"dissociative attachment": "e⁻ + MoCp2F2 → MoCpF2 + Cp⁻", "eV": {"ωB97M-V": 0.71, "r²SCAN-D4": 0.77, "B2GP-PLYP-D3(BJ)": 1.08}, "of_which_eV": {"zero-point": -0.21, "spin–orbit": 0.0}, "dissociation_energy_of_MoCp2F2⁻_into_these_in_ωB97M-V_eV": 1.85}, {"ion pair": "e⁻ + MoCp2F2 → MoCpF2⁺ + Cp⁻ + e⁻", "eV": {"ωB97M-V": 7.8, "PBE0-D3(BJ)": 7.7, "r²SCAN-D4": 7.69, "B2GP-PLYP-D3(BJ)": 8.1}, "agreement": "They agree on its sign, and span 0.41 eV (5% of ωB97M-V's).", "of_which_eV": {"zero-point": -0.23, "spin–orbit": 0.0}}]}, {"parts": [{"species": "MoCp2F", "name": "bis(cyclopentadienyl)fluoromolybdenum", "spins": {"MoCp2F": "doublet", "MoCp2F⁺": "singlet", "MoCp2F⁻": "singlet"}, "in_ωB97M-V_eV": {"adiabatic ionisation energy": 6.09, "adiabatic electron affinity": 0.75}}, {"species": "F", "name": "fluorine atom", "spins": {"F": "doublet", "F⁺": "triplet", "F⁻": "singlet"}, "in_ωB97M-V_eV": {"adiabatic ionisation energy": 17.43, "adiabatic electron affinity": 3.34}}], "thresholds": [{"bond dissociation energy at 0 K": "MoCp2F2 → MoCp2F + F", "eV": {"ωB97M-V": 3.89, "PBE0-D3(BJ)": 3.84, "r²SCAN-D4": 4.13, "B2GP-PLYP-D3(BJ)": 4.03}, "agreement": "They agree on its sign, and span 0.29 eV (7% of ωB97M-V's).", "of_which_eV": {"zero-point": -0.11, "spin–orbit": 0.0}}, {"dissociative ionisation": "e⁻ + MoCp2F2 → MoCp2F⁺ + F + 2 e⁻", "eV": {"ωB97M-V": 9.98, "PBE0-D3(BJ)": 9.93, "r²SCAN-D4": 10.21, "B2GP-PLYP-D3(BJ)": 9.96}, "agreement": "They agree on its sign, and span 0.28 eV (3% of ωB97M-V's).", "of_which_eV": {"zero-point": -0.05, "spin–orbit": -0.01}, "dissociation_energy_of_MoCp2F2⁺_into_these_in_ωB97M-V_eV": 3.6}, {"dissociative ionisation": "e⁻ + MoCp2F2 → MoCp2F + F⁺ + 2 e⁻", "eV": {"ωB97M-V": 21.32, "PBE0-D3(BJ)": 21.27, "r²SCAN-D4": 21.66, "B2GP-PLYP-D3(BJ)": 21.4}, "agreement": "They agree on its sign, and span 0.39 eV (2% of ωB97M-V's).", "of_which_eV": {"zero-point": -0.11, "spin–orbit": 0.0}, "dissociation_energy_of_MoCp2F2⁺_into_these_in_ωB97M-V_eV": 14.94}, {"dissociative attachment": "e⁻ + MoCp2F2 → MoCp2F⁻ + F", "eV": {"ωB97M-V": 3.14, "PBE0-D3(BJ)": 3.08, "r²SCAN-D4": 3.35, "B2GP-PLYP-D3(BJ)": 3.07}, "agreement": "They agree on its sign, and span 0.28 eV (9% of ωB97M-V's).", "of_which_eV": {"zero-point": -0.2, "spin–orbit": 0.0}, "dissociation_energy_of_MoCp2F2⁻_into_these_in_ωB97M-V_eV": 4.29}, {"dissociative attachment": "e⁻ + MoCp2F2 → MoCp2F + F⁻", "eV": {"ωB97M-V": 0.55, "PBE0-D3(BJ)": 0.62, "r²SCAN-D4": 0.85, "B2GP-PLYP-D3(BJ)": 0.67}, "agreement": "They agree on its sign, and span 0.30 eV (55% of ωB97M-V's).", "of_which_eV": {"zero-point": -0.11, "spin–orbit": 0.0}, "dissociation_energy_of_MoCp2F2⁻_into_these_in_ωB97M-V_eV": 1.7}, {"ion pair": "e⁻ + MoCp2F2 → MoCp2F⁺ + F⁻ + e⁻", "eV": {"ωB97M-V": 6.65, "PBE0-D3(BJ)": 6.71, "r²SCAN-D4": 6.92, "B2GP-PLYP-D3(BJ)": 6.61}, "agreement": "They agree on its sign, and span 0.31 eV (5% of ωB97M-V's).", "of_which_eV": {"zero-point": -0.05, "spin–orbit": 0.0}}]}], "notes": ["In ωB97M-V the lowest dissociative ionisation here is e⁻ + MoCp2F2 → MoCpF2⁺ + Cp + 2 e⁻, at 9.58 eV. It's the lowest in the other methods too.", "In ωB97M-V the lowest dissociative attachment here is e⁻ + MoCp2F2 → MoCp2F + F⁻, at 0.55 eV. Another is lower in r²SCAN-D4."]}, "structures": [{"species": "MoCp2F2", "spin": "singlet", "spins_relaxed": ["singlet", "triplet"], "electronic_energies_of_other_low_spins_over_this_one_eV": {"triplet": {"ωB97M-V": 0.49, "PBE0-D3(BJ)": 0.42, "r²SCAN-D4": 0.36, "B2GP-PLYP-D3(BJ)": 0.67}}, "starts_relaxed": {"by the learned potential": 66, "by DFT": 2}, "in_ωB97X-D3(BJ)": {"parts": [{"part": "Mo", "count": 1, "Hirshfeld_charge_e": 0.6}, {"part": "Cp", "count": 2, "distances_Å": {"Mo–C": [2.237, 2.274, 2.275, 2.346, 2.347]}, "Hirshfeld_charge_e": 0.05}, {"part": "F", "count": 2, "distances_Å": {"Mo–F": 1.979}, "Hirshfeld_charge_e": -0.35}], "angles_degrees": {"Cp–Mo–Cp": [139], "Cp–Mo–F": [106], "F–Mo–F": [77]}, "zero_point_energy_eV": 4.818, "atoms_Å": "Mo 0.000 0.000 0.000; C 0.244 1.402 1.727; C -0.853 1.887 0.938; C -0.297 2.307 -0.302; C 1.088 2.058 -0.294; C 1.450 1.473 0.950; H 0.188 1.118 2.772; H -1.891 1.990 1.247; H -0.868 2.628 -1.171; H 1.744 2.158 -1.157; H 2.456 1.210 1.271; C -1.086 -2.076 -0.128; C -1.444 -1.395 1.069; C -0.235 -1.262 1.832; C 0.859 -1.809 1.081; C 0.299 -2.324 -0.121; H -1.745 -2.243 -0.977; H -2.448 -1.107 1.371; H -0.175 -0.897 2.852; H 1.898 -1.887 1.393; H 0.868 -2.711 -0.964; F -1.224 0.161 -1.547; F 1.213 -0.279 -1.540"}}, {"species": "MoCp2F2⁺", "spin": "doublet", "⟨S²⟩_in_ωB97M-V": 0.76, "starts_relaxed": {"by the learned potential": 28, "by DFT": 3}, "in_ωB97X-D3(BJ)": {"parts": [{"part": "Mo", "count": 1, "Hirshfeld_charge_e": 0.75, "Hirshfeld_spin": 0.79}, {"part": "Cp", "count": 1, "distances_Å": {"Mo–C": [2.302, 2.304, 2.305, 2.364, 2.366]}, "Hirshfeld_charge_e": 0.38, "Hirshfeld_spin": 0.03}, {"part": "Cp", "count": 1, "distances_Å": {"Mo–C": [2.287, 2.334, 2.335, 2.34, 2.341]}, "Hirshfeld_charge_e": 0.39, "Hirshfeld_spin": 0.02}, {"part": "F", "count": 2, "distances_Å": {"Mo–F": 1.909}, "Hirshfeld_charge_e": -0.26, "Hirshfeld_spin": 0.08}], "angles_degrees": {"Cp–Mo–Cp": [135], "Cp–Mo–F": [106, 107], "F–Mo–F": [85]}, "zero_point_energy_eV": 4.842, "atoms_Å": "Mo 0.000 0.000 0.000; C 0.831 1.309 1.701; C -0.363 1.921 1.219; C -0.109 2.359 -0.112; C 1.203 1.984 -0.463; C 1.788 1.304 0.643; H 0.990 0.923 2.707; H -1.291 2.062 1.773; H -0.841 2.809 -0.782; H 1.653 2.095 -1.449; H 2.796 0.890 0.679; C -0.675 -2.178 -0.182; C -1.467 -1.603 0.854; C -0.599 -1.228 1.900; C 0.737 -1.612 1.529; C 0.679 -2.220 0.259; H -1.038 -2.493 -1.161; H -2.536 -1.402 0.800; H -0.895 -0.746 2.832; H 1.636 -1.473 2.129; H 1.528 -2.568 -0.329; F -1.569 0.346 -1.030; F 0.837 -0.342 -1.681"}}, {"species": "MoCp2F2⁻", "spin": "quartet", "⟨S²⟩_in_ωB97M-V": 3.77, "spins_relaxed": ["doublet", "quartet"], "electronic_energies_of_other_low_spins_over_this_one_eV": {"doublet": {"ωB97M-V": 0.28, "PBE0-D3(BJ)": 0.33, "r²SCAN-D4": 0.25, "B2GP-PLYP-D3(BJ)": 0.14}}, "starts_relaxed": {"by the learned potential": 56, "by DFT": 5}, "in_ωB97X-D3(BJ)": {"parts": [{"part": "Mo", "count": 1, "Hirshfeld_charge_e": 0.59, "Hirshfeld_spin": 2.34}, {"part": "Cp", "count": 1, "distances_Å": {"Mo–C": [2.327, 3.001, 3.014, 3.79, 3.797]}, "Hirshfeld_charge_e": -0.56, "Hirshfeld_spin": 0.12}, {"part": "Cp", "count": 1, "distances_Å": {"Mo–C": [2.31, 2.344, 2.344, 2.348, 2.348]}, "Hirshfeld_charge_e": -0.26, "Hirshfeld_spin": 0.29}, {"part": "F", "count": 2, "distances_Å": {"Mo–F": 1.982}, "Hirshfeld_charge_e": -0.38, "Hirshfeld_spin": 0.12}], "angles_degrees": {"Cp–Mo–Cp": [104], "Cp–Mo–F": [103, 104, 126], "F–Mo–F": [90]}, "zero_point_energy_eV": 4.636, "atoms_Å": "Mo 0.000 0.000 0.000; C -3.425 -0.454 -1.559; C -2.775 -1.661 -1.991; C -1.936 -2.096 -0.970; C -2.017 -1.152 0.122; C -2.984 -0.154 -0.274; H -4.120 0.145 -2.156; H -2.893 -2.132 -2.971; H -1.305 -2.988 -0.974; H -1.799 -1.408 1.164; H -3.292 0.693 0.345; C 1.855 0.629 -1.295; C 1.192 1.819 -0.883; C -0.112 1.827 -1.464; C -0.255 0.622 -2.210; C 0.965 -0.109 -2.133; H 2.853 0.315 -0.986; H 1.595 2.571 -0.204; H -0.881 2.585 -1.319; H -1.167 0.286 -2.705; H 1.160 -1.080 -2.587; F 0.850 -1.526 0.936; F -0.444 0.820 1.748"}}], "notes_on_the_results": {"doubts": ["The methods disagree on the spin of MoCpF2: the doublet is lower in ωB97M-V, by up to 0.04 eV. The relaxed MoCpF2 is taken as the quartet in every method.", "The singlet of MoCpF2⁺ lies too close to its triplet to be sure of its spin.", "In r²SCAN-D4, MoCp2F2 at the anion's structure slid away from the electronic state that it started in."]}, "run_times": ["search over shapes, conformers and spins, with the learned potential OrbMol-v2, 3 runs (13 to 23 atoms): 61 to 252 s each on 4 vCPUs (AMD EPYC, Intel Xeon).", "ωB97X-D3(BJ) relaxations of a neutral species, with its vibrations, and its single points in four functionals and with spin–orbit coupling, and its ions at that structure, its Hartree–Fock orbitals and its dipole in small fields, in PySCF, 2 runs (22 to 23 atoms): 2,365 to 3,133 s each on 16 vCPUs (AMD EPYC, Intel Xeon).", "search over the ions' shapes, conformers and spins, with the learned potential OrbMol-v2, 4 runs (10 to 23 atoms): 28 to 460 s each on 4 vCPUs (AMD EPYC, Intel Xeon).", "ωB97X-D3(BJ) relaxations of a cation, with its vibrations, and its single points in four functionals and with spin–orbit coupling, in PySCF, 2 runs (22 to 23 atoms): 1,723 to 4,162 s each on 16 vCPUs (AMD EPYC).", "ωB97X-D3(BJ) relaxations of an anion, with its vibrations, and its single points in four functionals and with spin–orbit coupling, in PySCF, 2 runs (22 to 23 atoms): 4,355 to 5,986 s each on 16 vCPUs (AMD EPYC, Intel Xeon).", "ωB97X-D3(BJ) relaxations of a neutral species, with its vibrations, and its single points in four functionals and with spin–orbit coupling, and its ions at that structure, its Hartree–Fock orbitals and its dipole in small fields, in PySCF (13 atoms): 1,428 s on 8 vCPUs (Intel Xeon).", "ωB97X-D3(BJ) relaxations of a cation, with its vibrations, and its single points in four functionals and with spin–orbit coupling, in PySCF (13 atoms): 1,098 s on 8 vCPUs (AMD EPYC).", "ωB97X-D3(BJ) relaxations of an anion, with its vibrations, and its single points in four functionals and with spin–orbit coupling, in PySCF (13 atoms): 2,309 s on 8 vCPUs (AMD EPYC).", "ωB97X-D3(BJ) relaxations of a neutral species, with its vibrations, and its single points in four functionals and with spin–orbit coupling, and its ions at that structure, its Hartree–Fock orbitals and its dipole in small fields, in PySCF, 2 runs (1 to 10 atoms): 14 to 519 s each on 4 vCPUs (AMD EPYC).", "ωB97X-D3(BJ) relaxations of a cation, with its vibrations, and its single points in four functionals and with spin–orbit coupling, in PySCF, 2 runs (1 to 10 atoms): 10 to 537 s each on 4 vCPUs (AMD EPYC).", "ωB97X-D3(BJ) relaxations of an anion, with its vibrations, and its single points in four functionals and with spin–orbit coupling, in PySCF, 2 runs (1 to 10 atoms): 13 to 441 s each on 4 vCPUs (AMD EPYC)."]}